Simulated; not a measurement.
{"formula": "V2O5", "space_group": "P2_1/m", "property": "barrier to an ion's migration", "of": {"ion": "O", "charge": -2, "mechanism": "vacancy", "path": "the easiest"}, "method": {"name": "HSE06 in a supercell, on paths from nudged elastic bands in the learned potential PET-MAD", "program": "The DFT code, with UPET 0.3.1 and ASE 3.30 for the paths", "known_error": "In our tests on 21 barriers of charged defects in insulators, nearly all of them vacancies, HSE06 missed the measured one by 0.16 eV on average and was too low in 17, where r²SCAN missed by 0.13 eV."}, "notes": ["The barrier is the least energy, above the lowest form of one isolated vacancy, at which the hops that were found join into an endless path. The energy to make the vacancy, its binding to other defects, and zero-point motion are left out.", "The potential's own figures come from structures that the learned potential PET-MAD relaxed and DFT didn't. The potential was trained on r²SCAN, and has no notion of charge.", "HSE06 samples the supercell's whole zone with one special k-point.", "Within one search, any second potential only recalculates the energies, with no atom moved, and its figures aren't given here.", "An element's sites are numbered in the order in which the structure lists them.", "The search follows a limited number of forms and hops, and can miss a lower path.", "Fixed settings of the search for hops, unless a run says otherwise: BFGS relaxes the defect's forms to 0.015 eV/Å or for 150 steps, whichever comes first. Each hop is first relaxed halfway along, in up to 5 of the roomiest ways past the atoms in between. Only hops that may bear on a barrier, and a few more, get a band, by one of those ways. Another way gets one only if its middle lies below that band's top, so a lower way can be missed. A band starts with 5 to 9 images between its ends, and has springs of 1 eV/Å² and the improved tangent. FIRE moves it to 0.3 eV/Å or for 25 steps, and then, with its top image climbing and looser limits for the others, to 0.04 eV/Å or for 80 steps. A band that passes a resting place is split there. A top image that hasn't settled is then moved on its own, by BFGS. A hop is given up if its ends relax to other places, if over 0.12 eV/Å is left on its top image, or if an atom jumps over 2.2 Å between images. In a larger cell BFGS relaxes each form and saddle to 0.01 eV/Å or for 110 steps, with a saddle kept from moving along its band. Any band still running 120 minutes into the search is stopped, and so is any relaxation at 180 minutes.", "Fixed settings of DFT's correction of a hop: it takes up to 10 quasi-Newton steps, which start from the potential's force constants and move no atom over 0.2 Å. They end once the next is predicted to change the energy by under 0.02 eV, or 0.06 after the last that is allowed, and that change is added. A saddle whose first forces reach 0.15 eV/Å (rms) is also tested by a step off it, if any step is left. HSE06 takes its own such steps after the semilocal functional's, from that one's geometry and force constants wherever it has settled the cell.", "The remaining notes are on the crystal's structure and ground state.", "The measured crystal that matches it was made under high pressure, and may be only metastable at normal pressure.", "A real form can lie above another if it is made at high pressure or temperature. DFT can also misrank two forms, as r²SCAN puts rutile above anatase, and hcp Co above bcc.", "The gap in r²SCAN+rVV10 is typically 20 to 30% too narrow, by our tests."], "caution": "Some of these results are doubtful; see the notes after them.", "values": {"barrier_eV": 0.95, "path_crosses_the_crystal": "along b", "hops_calculated_in_DFT": [{"between": "O4 and O2", "length_Å": 2.78, "saddle_above_the_lowest_form_eV": 0.95}, {"between": "O1 and O3", "length_Å": 2.67, "direction": "in the ac plane", "saddle_above_the_lowest_form_eV": 1.0}, {"between": "O4 and O3", "length_Å": 2.71, "direction": "in the ac plane", "saddle_above_the_lowest_form_eV": 1.2}], "energy_above_the_lowest_form_eV": {"O1": 0.0, "O4": 0.24, "O3": 0.56, "O2": 0.9}, "neighbours_of_the_moving_ion": {"at_the_limiting_saddle": "1 V at 1.55 Å", "nearest_other_atom_there": "O at 2.55 Å", "nearest_V_there_had_they_not_moved": "1.34 Å", "nearest_V_when_it_is_on_its_lattice_site": "3 at 1.87 to 2.12 Å"}, "by_the_learned_potential_alone": {"barrier_without_size_correction_eV": null, "energies_along_the_limiting_hop_without_size_correction_eV": [0.06, 0.13, 0.43, 0.87, 1.01, 0.94, 0.85], "limiting_hop_bows_by_Å": 0.5}}, "structure": {"cell": {"a": 6.261, "b": 3.537, "c": 7.043, "beta": 90.46}, "sites": [["V", "2e", 0.1953, 0.25, 0.4002], ["V", "2e", 0.742, 0.25, 0.2181], ["O", "2e", 0.0369, 0.25, 0.1983], ["O", "2e", 0.261, 0.25, 0.6958], ["O", "2e", 0.4397, 0.25, 0.3242], ["O", "2e", 0.6765, 0.25, 0.0038], ["O", "2e", 0.8542, 0.25, 0.5325]], "relaxed_in": "r²SCAN+rVV10", "starting_structure": "a measured one from the Crystallography Open Database"}, "ground_state": {"method": "r²SCAN+rVV10", "program": "dft", "energy_above_hull_meV_per_atom": 16, "magnetic_order": "none"}, "notes_on_the_results": {"notes": ["The supercell has 56 atoms and repeats every 9.4 Å, with the crystal's lattice held. The vacancy is made by removing O²⁻, against a uniform background charge, so no polaron goes with it. The lattice is r²SCAN+rVV10's, and HSE06's own could give another barrier. Nothing is added to HSE06 for the dispersion forces that the ground state's method has. The potential has no notion of charge, so its own energies may be those of another charge.", "As the potential relaxes it in this supercell, without DFT, the vacancy is lowest at O1. It is 0.06 eV higher at O4, 0.48 eV higher at O3, 0.83 eV higher at O2 and 1.07 eV higher at O5.", "The barrier isn't corrected for the strain between the defect and its periodic copies, which is often worth 0.1 eV. The potential's correction, from a cell of 280 atoms (14.2 Å), wasn't applied, since its energies shift there against each other by up to 0.35 eV, which is more than strain would explain, so the cell's size may matter more than usual.", "For comparison, r²SCAN+rVV10 by the DFT code puts the limiting saddle 0.92 eV above the same form of the vacancy, in the same supercell, where HSE06 has 0.95.", "On the vacancy as r²SCAN+rVV10 had relaxed it, HSE06 found forces of 0.75 eV/Å (rms), and took 1 step, which moved atoms by up to 0.18 Å. On the saddle as r²SCAN+rVV10 had relaxed it, HSE06 found forces of 0.78 eV/Å (rms), and took 3 steps, which moved atoms by up to 0.20 Å.", "Of 32 candidate hops, the potential has a finished band for 18. With no correction for the cell's size, it has the limiting hop's top at 1.01 eV. The lowest hops that this calculation left to the potential are one from O1 to O4, of 2.63 Å along [201], with its top at 0.29 eV; one from O1 to O5, of 2.68 Å, at 1.36 eV; one from O2 to O5, of 2.49 Å, at 1.48 eV. Those with no finished band include one from O4 to O4, of 2.83 Å, whose roughly relaxed middle lies at 1.40 eV.", "The potential's own barrier has no value, since the vacancy's forms shift against each other by 0.35 eV between supercells of 56 and 280 atoms. Taken as they stand, its energies give 1.01 eV in this supercell.", "The remaining notes are on the crystal's structure and ground state.", "The crystal lies 16 meV per atom above another structure of this formula, one from our own calculations in space group P4/n."]}, "run_times": {"this_property": ["HSE06 single point, 20 runs: from 11 s (14 atoms, 36 k-points) to 28 s (55 atoms, 1 k-point, charged cell) on 16 vCPUs (AMD EPYC), summing to 7.4 min.", "r²SCAN+rVV10 single point, 19 runs: from 7 s (14 atoms, 36 k-points) to 15 s (55 atoms, 1 k-point, charged cell) on 4 vCPUs (AMD EPYC), summing to 4.1 min.", "The learned potential PET-MAD, relaxations and nudged elastic bands for a vacancy's hops, then single points of the smaller cell in PET-OMat (55 atoms, at least 18 paths, minima and saddles relaxed again with 279 atoms): 62 min on 16 vCPUs (AMD EPYC).", "The learned potential PET-MAD, finite-difference Hessian to precondition DFT's steps, 7 runs (55 atoms): 53 to 66 s each on 4 vCPUs (AMD EPYC), summing to 7.1 min.", "Together these used 19 vCPU-hours."]}}